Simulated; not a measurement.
{"formula": "SrNbVO6", "space_group": "P3", "property": "elastic stiffness", "method": {"name": "r²SCAN, from the stresses under strains of about 1% with the atoms relaxed, at 0 K", "program": "dft", "known_error": "In our tests of r²SCAN on semiconductors and insulators without moments, the bulk modulus was typically 6% from the measured one (167 crystals), and the shear modulus 4%, mostly too high (57)."}, "notes": ["The constants are the independent ones, in Voigt's notation, with x along a and y in the plane of a and b.", "The first three moduli are a polycrystal's, as Hill's means of Reuss's and Voigt's bounds, and they give the sound speeds and the Debye temperature. The hydrostatic bulk modulus is a single crystal's, in the limit of zero pressure. The minimum conductivity is Cahill's estimate of what vibrations alone would carry in the same solid fully disordered, at high temperature, and isn't the crystal's.", "An elastically stable crystal can still have unstable vibrations.", "The remaining notes are on the crystal's structure and ground state.", "In our tests on thirteen oxides of pentavalent V, the gap in r²SCAN was from 13% narrower than the measured one to 30% wider, and more often wider."], "values": {"bulk_modulus_GPa": 95.0, "shear_modulus_GPa": 43.0, "young_modulus_GPa": 112, "poisson_ratio": 0.3, "elastically_stable": true, "elastic_constants_GPa": {"C11": 208, "C12": 97.4, "C13": 52.6, "C33": 105, "C44": 40.2, "C14": -7.4, "C15": 20.8}, "density_g_per_cm3": 4.42, "hydrostatic_bulk_modulus_GPa": 87.0, "bulk_modulus_bounds_GPa": [87.0, 103], "shear_modulus_bounds_GPa": [37.5, 48.4], "universal_anisotropy_index": 1.6, "bulk_over_shear_modulus": 2.21, "young_moduli_along_x_y_z_GPa": [129, 129, 86.9], "linear_compressibilities_along_x_y_z_per_TPa": [1.97, 1.97, 7.55], "longitudinal_sound_speed_km_per_s": 5.87, "transverse_sound_speed_km_per_s": 3.12, "mean_sound_speed_km_per_s": 3.49, "debye_temperature_K": 434, "minimum_lattice_thermal_conductivity_W_per_m_K": 1.2}, "structure": {"cell": {"a": 5.161, "c": 5.337}, "sites": [["Sr", "1a", 0, 0, 0], ["Nb", "1b", "1/3", "2/3", 0.4476], ["V", "1c", "2/3", "1/3", 0.5534], ["O", "3d", 0.3841, 0.0158, 0.2974], ["O", "3d", 0.3946, 0.3824, 0.704]], "relaxed_in": "r²SCAN", "starting_structure": "a calculated one from the Alexandria database"}, "ground_state": {"method": "r²SCAN", "program": "dft", "energy_above_hull_meV_per_atom": 47, "magnetic_order": "none"}, "run_times": {"this_property": ["r²SCAN relaxation in a fixed cell for the elastic constants, 4 runs (9 atoms, 180 k-points, 6 steps): 16 to 24 s each on 16 vCPUs (AMD EPYC), summing to 78 s.", "r²SCAN relaxation in a fixed cell for the elastic constants (9 atoms, 180 k-points, 3 steps): 13 s on 4 vCPUs (AMD EPYC).", "Together these used 22 vCPU-minutes."]}}